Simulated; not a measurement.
{"formula": "ZrSnSe4", "space_group": "Imm2", "property": "band gap under pressure", "method": {"name": "r²SCAN+rVV10, from cells of slightly less and more volume with the shape and atoms relaxed, at 0 K", "program": "dft", "known_error": "In our tests of r²SCAN on nine mostly stiff crystals without moments, the gap's dE/d ln V was on average 1.0 eV from the measured one and its dE/dP 7 meV per GPa, though a soft crystal's error per GPa can be many times that."}, "notes": ["Its molecules, chains or layers are only weakly bound to one another, so the modulus, and any slope per GPa, is rough.", "The slopes leave out spin–orbit coupling, which can change them."], "caution": "The crystal's structure or ground state is in some doubt; see the notes after the results.", "values": {"gap_slope_with_pressure_meV_per_GPa": -241, "gap_slope_with_log_volume_eV": 6.08, "least_direct_gap_slope_with_log_volume_eV": 4.23, "hydrostatic_bulk_modulus_GPa": 25.2}, "structure": {"cell": {"a": 3.801, "b": 5.611, "c": 14.906}, "sites": [["Zr", "2a", 0, 0, 0], ["Sn", "2a", 0, 0, 0.317], ["Se", "2b", 0, 0.5, 0.3698], ["Se", "2b", 0, 0.5, 0.946], ["Se", "4d", 0, 0.2901, 0.6108]], "relaxed_in": "r²SCAN+rVV10", "starting_structure": "a calculated one, made by putting other elements into a structure from the Materials Project or the Crystallography Open Database and relaxing it with the learned potential PET-OMat"}, "ground_state": {"method": "r²SCAN+rVV10", "program": "dft", "energy_above_hull_meV_per_atom": 58, "band_gap_eV": 0.49, "band_gap_with_spin_orbit_eV": 0.42, "magnetic_order": "none"}, "notes_on_the_results": {"notes": ["With 2% less and more volume (steps of 0.02 in ln V), and the shape and atoms relaxed, the pressure changes by +0.56 and −0.45 GPa, which is a bulk modulus of 25.2 GPa. Each 1% of volume changes a by 0.13%, b by 0.17% and c by 0.70%.", "The r²SCAN+rVV10 gap changes by −127 meV when squeezed and by +117 meV when stretched, so dE/d ln V is 6.08 eV and dE/dP is −240.9 meV per GPa.", "The least direct gap changes by −87 meV when squeezed and by +82 meV when stretched, so its dE/d ln V is 4.23 eV and its dE/dP is −167.4 meV per GPa.", "The remaining notes are on the crystal's structure and ground state.", "In r²SCAN+rVV10, a gap as narrow as this crystal's is often half the real one, or less."]}, "run_times": {"this_property": ["r²SCAN+rVV10 relaxation in a fixed cell, 6 runs (6 atoms, 240 k-points): from 8 s (1 step) to 19 s (6 steps) on 16 vCPUs (AMD EPYC), summing to 90 s.", "r²SCAN+rVV10 single point with band energies, 3 runs (6 atoms): from 16 s (200 k-points, bands at 46 k-points) to 20 s (200 k-points, bands at 62 k-points) on 4 vCPUs (AMD EPYC), summing to 54 s.", "Together these used 28 vCPU-minutes."]}}